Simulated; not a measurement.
{"formula": "RhCuGe2", "space_group": "Pmc2_1", "property": "orbital make-up of the electronic states", "method": {"name": "r²SCAN, with Löwdin's projections of the states", "program": "our DFT code", "known_error": "In our tests on 61 crystals, our DFT code and VASP agreed within 0.05 eV on a centre and 1 point on a share nine times in ten, but another choice of orbitals often changes a share by 10 to 60% of itself, and typically moves a centre by 0.1 eV, or by 0.3 for an early metal's d and 0.7 for a metal's p."}, "notes": ["Our DFT code projects the states on free atoms' orbitals, made orthogonal by Löwdin's method, and our own script averages over energy, so counts and shares are approximate.", "A shell's centre is the mean energy of the middle 80% of its filled states, over all its element's atoms, and its marks are the means around their 10% and 90% points. Its count includes its share of the bonds, so a formally empty shell has one too.", "Energies are from the Fermi level, and states are counted down to −12 eV, or −17 for Ge 4s and Ge 4p. A shell may have gaps between its marks, so its centre is a mean and needn't be a level. Weight in a distant band can pull a mark far out, and the centre too.", "Densities of states are of both spins, and are converged to about 5%, except beside narrow peaks and in dips. Those at the Fermi level are averaged over about 0.1 eV, so beside a steep edge they take in its tail.", "The rest of the states lies in shells that aren't named, such as most elements' outer s, or in no orbital, as between the atoms. Most metals' empty p shells aren't projected on, so their neighbours' counts and shares take in part of that weight."], "structure": {"cell": {"a": 3.504, "b": 6.082, "c": 5.611}, "sites": [["Rh", "2a", 0, 0.068, 0], ["Cu", "2b", 0.5, 0.4429, 0.0089], ["Ge", "2a", 0, 0.3251, 0.3282], ["Ge", "2b", 0.5, 0.1664, 0.6898]], "relaxed_in": "r²SCAN", "starting_structure": "a calculated one from the Open Quantum Materials Database"}, "values": {"filled_shells": {"Rh 4d": {"electrons_per_atom": 8.4, "centre_eV": -3.16, "lower_mark_eV": -5.7, "upper_mark_eV": -1.3}, "Cu 3d": {"electrons_per_atom": 9.7, "centre_eV": -3.88, "lower_mark_eV": -4.9, "upper_mark_eV": -2.8}, "Ge 4s": {"electrons_per_atom": 1.5, "centre_eV": -9.04, "lower_mark_eV": -11.6, "upper_mark_eV": -3.0}, "Ge 4p": {"electrons_per_atom": 2.7, "centre_eV": -4.02, "lower_mark_eV": -7.9, "upper_mark_eV": -1.0}}, "states_at_the_fermi_level_per_eV_per_atom": 0.28, "mean_states_per_eV_per_atom_in_ranges_from_the_fermi_level": {"−1.5 to 0 eV": 0.39, "−0.3 to 0 eV": 0.27, "0 to 0.3 eV": 0.3, "0 to 1.5 eV": 0.35}, "shares_at_the_fermi_level_percent": {"Ge 4p": 41, "Rh 4d": 32, "Ge 4s": 11, "Cu 3d": 9, "the rest": 7}, "states_at_the_fermi_level_per_eV_per_atom_of_its_element": {"Rh 4d": 0.37, "Cu 3d": 0.1, "Ge 4s": 0.063, "Ge 4p": 0.23}}, "ground_state": {"method": "r²SCAN", "program": "our DFT code", "energy_above_hull_meV_per_atom": 54, "magnetic_order": "none"}, "notes_on_the_results": {"notes": ["Within 1.5 eV of the Fermi level the density of states, per eV and atom and averaged over about 0.1 eV, is highest (0.52) at −1.10 eV. Within 1.5 eV of the Fermi level it is lowest (0.27) at −0.35 eV."]}, "run_times": {"this_property": ["Our DFT code, r²SCAN single point with density of states (8 atoms, 420 k-points, 2,508-point k-mesh for the density of states): 76 s on 16 vCPUs (Intel Xeon)."]}}